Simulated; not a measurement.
{"material": "C2/m Ta₂Te₃(20-1) on P2₁/m ZrTe₃(001)", "family": "joints between two conductors", "design": {"substrate": "ZrTe3", "film": "Ta2Te3", "fit": 1}, "method": "One abrupt interface between two stoichiometric slabs in vacuum, at 0 K, with the film strained to the substrate. Indices are on the axes of each space group's standard setting. Each crystal was relaxed beforehand in r²SCAN+rVV10 in VASP. The learned potential PET-MAD ranked its faces and endings, and with D3 chose the arrangement, and but for magnetic metals and some other magnets set the film's thinning and inner displacements and each slab's far face, which DFT holds as they are. r²SCAN+rVV10 in our DFT code (PAW, 480 eV, dipole correction) relaxed up to 6 Å on each side of the interface, and the same atoms of each slab alone, for up to three pairs of endings. The values are those of the pair with the highest work of separation less the cost of its two cuts, which is the potential's less what the bare slabs gain in DFT.", "check_against_measurements": {"summary": "The works were compared with published values for 30 pairs. The 6 pairs of solid elements, whose values rest on estimated surface energies, were 0.27 J/m² off (root mean square), but the 24 of a metal on a carbide, nitride or boride, mostly measured as liquid drops and then raised by 28% (the median by which the solid metals' calculated surface energies exceed their liquids' measured surface tensions), were 1.3 J/m² too high on average, and their differences hardly beat predicting none (1.15 against 1.26 J/m²). The work functions of 41 faces, nearly all of elements, were 0.31 eV off, and 0.11 eV too low on average. Works between other compounds, and the distance, are unchecked. About a fifth of the library was added after this comparison: most of its magnets, ordered alloys and semimetals, every crystal of over 24 atoms, and those with Pr, Nd or a noble gas.", "properties": {"work of separation": {"bar": "missed, with an error in a change of 1.18 J/m², against a bar of 0.45 and 1.44 for predicting no change", "least_change_taken_as_resolved": "1.45 J/m²"}, "contact potential": {"bar": "missed, with an error in a change of 0.41 eV, against a bar of 0.30 and 0.82 for predicting no change", "least_change_taken_as_resolved": "0.45 eV"}}}, "warnings": ["Nothing tests how far the two crystals would react in time, or whether this interface could be grown. Other faces, endings or oxygen contents can give very different values."], "substrate": {"formula": "ZrTe3", "space_group": "P2_1/m", "lattice_lengths_A": [5.916, 3.972, 10.22], "face": "(001)", "cells_in_the_ending": 1, "outer_planes_before_relaxing": "Te₂, Zr at 1.7 Å, Te at 2.9 Å", "on_the_relaxed_bare_face": "each element's outermost atom lies at a depth of 0.0 Å for Te and 1.7 Å for Zr", "bare_work_function_eV": 5.04}, "film": {"formula": "Ta2Te3", "space_group": "C2/m", "lattice_lengths_A": [14.65, 3.519, 12.299], "face": "(20-1)", "cells_in_the_ending": 1, "outer_planes_before_relaxing": "Te, Te₂ at 0.8 Å, Ta at 1.9 Å, Ta at 2.3 Å", "on_the_relaxed_bare_face": "each element's outermost atom lies at a depth of 0.0 Å for Te and 2.0 Å for Ta", "note": "The lattice lengths are the unstrained crystal's, and the bare levels the strained film's.", "bare_work_function_eV": 4.8}, "fit": "4 cells of Ta₂Te₃(20-1) on 6 of ZrTe₃(001), with [010] along [1-10], in 141.0 Å² and 176 atoms; the film is strained by +2.2% and −4.6% in the plane and +1.1% along its normal", "values": {"work_of_separation_J_per_m2": 0.29, "shortest_distance_across_A": 3.57, "contact_potential_eV": -0.24}, "standard_errors": {}, "definitions": {"work_of_separation_J_per_m2": "The energy to part the interface into two relaxed slabs, with the film still strained.", "shortest_distance_across_A": "The shortest distance between an atom of the substrate and one of the film.", "contact_potential_eV": "The film's work function less the substrate's, on the bare faces that join."}, "search": ["the learned potential PET-MAD, with D3's dispersion, relaxed 32 placings, and has a work of separation of 0.29 J/m² for this one", "ZrTe₃ ends, before relaxing and in one cell of its face, in Te₂, Zr at 1.7 Å, Te at 2.9 Å", "Ta₂Te₃ ends, before relaxing and in one cell of its face, in Te, Te₂ at 0.8 Å, Ta at 1.9 Å, Ta at 2.3 Å"], "other_endings": [], "bonding": "shortest distance across 3.57 Å (Te–Te, the film's atom first); contacts within 1.17 times their covalent radii and 0.7 Å of both atoms' shortest: none", "structure": {"cell_A": [[3.972, 5.916, 0.0], [-15.887, 11.832, 0.0], [0.0, 0.0, 46.08]], "symbols": "Te Te Zr Te Te Zr Te Te Te Te Zr Te Te Zr Te Te Te Te Zr Te Te Zr Te Te Te Te Zr Te Te Zr Te Te Te Te Zr Te Te Zr Te Te Te Te Zr Te Te Zr Te Te Te Te Zr Te Te Zr Te Te Te Te Zr Te Te Zr Te Te Te Te Zr Te Te Zr Te Te Te Te Zr Te Te Zr Te Te Te Te Zr Te Te Zr Te Te Te Te Zr Te Te Zr Te Te Te Te Te Ta Ta Ta Ta Te Te Te Te Te Te Ta Ta Ta Ta Te Te Te Te Te Te Ta Ta Ta Ta Te Te Te Te Te Te Ta Ta Ta Ta Te Te Te Te Te Te Ta Ta Ta Ta Te Te Te Te Te Te Ta Ta Ta Ta Te Te Te Te Te Te Ta Ta Ta Ta Te Te Te Te Te Te Ta Ta Ta Ta Te Te Te", "substrate_atoms": 96, "positions_from_the_learned_potential_A": [[-10.92, 12.83, 6.82], [-10.92, 15.62, 6.87], [-8.94, 14.21, 8.54], [-12.91, 11.25, 9.69], [-10.92, 14.2, 10.74], [-14.89, 11.25, 11.88], [-12.91, 9.83, 13.55], [-8.94, 12.62, 13.62], [-10.92, 14.2, 16.92], [-10.92, 17.0, 16.99], [-12.91, 9.66, 18.66], [-8.93, 12.62, 19.8], [-10.92, 15.57, 20.85], [-10.9, 12.6, 22.02], [-12.94, 11.2, 23.68], [-8.93, 14.01, 23.73], [-6.95, 6.91, 6.82], [-6.95, 9.7, 6.87], [-4.96, 8.29, 8.54], [-4.96, 11.25, 9.69], [-6.95, 8.28, 10.74], [-6.95, 11.25, 11.88], [-4.96, 9.83, 13.55], [-4.96, 6.7, 13.62], [-6.95, 8.29, 16.92], [-6.95, 11.08, 16.99], [-4.96, 9.66, 18.66], [-4.96, 6.7, 19.79], [-6.96, 9.65, 20.85], [-6.95, 6.69, 22.0], [-4.98, 11.18, 23.63], [-4.95, 8.09, 23.64], [-6.95, 12.83, 6.82], [-10.92, 9.7, 6.87], [-8.94, 8.29, 8.54], [-8.94, 11.25, 9.69], [-10.92, 8.28, 10.74], [-10.92, 11.25, 11.88], [-8.94, 9.83, 13.55], [-8.94, 6.7, 13.62], [-10.92, 8.29, 16.92], [-10.92, 11.08, 16.99], [-8.94, 9.66, 18.66], [-8.94, 6.71, 19.8], [-10.92, 9.65, 20.86], [-6.96, 12.62, 22.02], [-8.93, 11.19, 23.71], [-8.93, 8.09, 23.72], [-2.98, 6.91, 6.82], [-2.98, 9.7, 6.87], [-0.99, 8.29, 8.54], [-4.96, 5.34, 9.69], [-2.98, 8.28, 10.74], [-6.95, 5.33, 11.88], [-4.96, 3.91, 13.55], [-0.99, 6.7, 13.62], [-2.98, 8.29, 16.92], [-2.98, 11.08, 16.99], [-4.96, 3.75, 18.66], [-1.0, 6.71, 19.79], [-2.98, 9.65, 20.85], [-2.97, 6.68, 22.01], [-4.98, 5.27, 23.68], [-0.99, 8.08, 23.73], [-14.89, 12.83, 6.82], [0.99, 3.79, 6.87], [-12.91, 14.21, 8.54], [2.98, 5.34, 9.69], [0.99, 2.37, 10.74], [0.99, 5.33, 11.88], [-12.91, 15.75, 13.55], [-12.91, 12.62, 13.62], [0.99, 2.37, 16.92], [0.99, 5.16, 16.99], [-12.91, 15.58, 18.66], [-12.89, 12.63, 19.79], [0.99, 3.74, 20.85], [-14.88, 12.64, 21.99], [2.95, 5.27, 23.52], [-12.86, 14.02, 23.67], [1.0, 6.91, 6.82], [-2.98, 3.79, 6.87], [-0.99, 2.37, 8.54], [-0.99, 5.34, 9.69], [-2.98, 2.37, 10.74], [-2.98, 5.33, 11.88], [-0.99, 3.91, 13.55], [-0.99, 0.79, 13.62], [-2.98, 2.37, 16.92], [-2.98, 5.16, 16.99], [-0.99, 3.75, 18.66], [-0.99, 0.8, 19.79], [-2.98, 3.74, 20.86], [0.97, 6.73, 21.98], [-0.99, 5.26, 23.67], [-0.98, 2.15, 23.74], [-10.26, 8.44, 39.26], [-9.85, 14.79, 38.5], [-4.54, 10.84, 38.48], [-6.55, 12.38, 37.26], [-11.49, 9.41, 36.96], [-2.9, 9.58, 36.58], [-7.83, 6.62, 36.33], [-9.83, 8.16, 35.11], [-9.5, 14.56, 35.04], [-4.14, 10.58, 34.34], [-7.56, 13.12, 31.85], [-2.25, 9.16, 31.15], [-7.83, 6.69, 31.11], [-9.86, 8.2, 29.85], [-8.86, 14.02, 29.6], [-6.13, 5.48, 29.25], [-5.14, 11.35, 28.96], [-7.16, 12.85, 27.68], [-12.73, 10.34, 27.71], [-7.38, 6.39, 26.96], [-1.33, 4.0, 39.26], [-4.89, 4.43, 38.5], [-15.46, 12.32, 38.48], [-1.59, 2.03, 37.26], [-2.55, 4.97, 36.96], [-13.82, 11.06, 36.58], [1.11, 2.18, 36.33], [-0.9, 3.72, 35.11], [-4.53, 4.2, 35.04], [-15.07, 12.06, 34.34], [-2.6, 2.77, 31.85], [-13.08, 10.57, 31.16], [1.1, 2.23, 31.08], [-0.91, 3.78, 29.85], [-3.88, 3.7, 29.6], [-13.17, 12.72, 29.23], [-0.2, 0.97, 28.94], [-2.22, 2.51, 27.7], [-3.8, 5.92, 27.7], [-14.39, 13.79, 26.96], [-8.28, 11.39, 39.26], [-11.84, 11.83, 38.5], [-6.52, 7.88, 38.48], [-8.54, 9.43, 37.26], [-9.5, 12.36, 36.96], [-4.89, 6.62, 36.58], [-5.84, 9.57, 36.33], [-7.85, 11.11, 35.11], [-11.48, 11.6, 35.04], [-6.13, 7.62, 34.34], [-9.55, 10.16, 31.85], [-4.15, 6.15, 31.16], [-5.84, 9.63, 31.08], [-7.84, 11.18, 29.86], [-10.75, 11.22, 29.61], [-4.23, 8.3, 29.23], [-7.16, 8.35, 28.94], [-9.16, 9.91, 27.71], [-10.85, 13.37, 27.67], [-5.46, 9.37, 26.99], [0.66, 6.96, 39.26], [-2.9, 7.39, 38.5], [-13.47, 15.28, 38.48], [0.4, 4.99, 37.26], [-0.57, 7.93, 36.96], [-11.84, 14.02, 36.58], [3.1, 5.14, 36.33], [1.09, 6.68, 35.11], [-2.55, 7.16, 35.04], [-13.08, 15.02, 34.34], [-0.61, 5.72, 31.85], [-11.2, 13.59, 31.15], [3.11, 5.18, 31.09], [1.08, 6.72, 29.88], [-1.82, 6.78, 29.6], [-11.09, 15.8, 29.26], [1.79, 3.91, 28.93], [-0.2, 5.48, 27.71], [-1.91, 8.95, 27.69], [-12.34, 16.73, 26.98]], "relaxed_positions_A": [[-10.92, 12.83, 6.82], [-10.92, 15.62, 6.87], [-8.94, 14.21, 8.54], [-12.91, 11.25, 9.69], [-10.92, 14.2, 10.74], [-14.89, 11.25, 11.88], [-12.91, 9.83, 13.55], [-8.94, 12.62, 13.62], [-10.92, 14.2, 16.92], [-10.92, 17.0, 16.99], [-12.91, 9.66, 18.66], [-8.93, 12.63, 19.8], [-10.91, 15.57, 20.88], [-10.91, 12.62, 22.04], [-12.93, 11.22, 23.71], [-8.93, 14.04, 23.76], [-6.95, 6.91, 6.82], [-6.95, 9.7, 6.87], [-4.96, 8.29, 8.54], [-4.96, 11.25, 9.69], [-6.95, 8.28, 10.74], [-6.95, 11.25, 11.88], [-4.96, 9.83, 13.55], [-4.96, 6.7, 13.62], [-6.95, 8.29, 16.92], [-6.95, 11.08, 16.99], [-4.96, 9.66, 18.66], [-4.96, 6.7, 19.79], [-6.96, 9.66, 20.88], [-6.95, 6.7, 22.02], [-4.97, 11.19, 23.65], [-4.95, 8.11, 23.65], [-6.95, 12.83, 6.82], [-10.92, 9.7, 6.87], [-8.94, 8.29, 8.54], [-8.94, 11.25, 9.69], [-10.92, 8.28, 10.74], [-10.92, 11.25, 11.88], [-8.94, 9.83, 13.55], [-8.94, 6.7, 13.62], [-10.92, 8.29, 16.92], [-10.92, 11.08, 16.99], [-8.94, 9.66, 18.66], [-8.94, 6.71, 19.79], [-10.92, 9.66, 20.89], [-6.95, 12.63, 22.04], [-8.93, 11.21, 23.74], [-8.92, 8.12, 23.73], [-2.98, 6.91, 6.82], [-2.98, 9.7, 6.87], [-0.99, 8.29, 8.54], [-4.96, 5.34, 9.69], [-2.98, 8.28, 10.74], [-6.95, 5.33, 11.88], [-4.96, 3.91, 13.55], [-0.99, 6.7, 13.62], [-2.98, 8.29, 16.92], [-2.98, 11.08, 16.99], [-4.96, 3.75, 18.66], [-1.0, 6.71, 19.78], [-2.98, 9.65, 20.88], [-2.97, 6.68, 22.04], [-4.98, 5.27, 23.73], [-0.99, 8.12, 23.73], [-14.89, 12.83, 6.82], [0.99, 3.79, 6.87], [-12.91, 14.21, 8.54], [2.98, 5.34, 9.69], [0.99, 2.37, 10.74], [0.99, 5.33, 11.88], [-12.91, 15.75, 13.55], [-12.91, 12.62, 13.62], [0.99, 2.37, 16.92], [0.99, 5.16, 16.99], [-12.91, 15.58, 18.66], [-12.89, 12.63, 19.79], [0.99, 3.75, 20.87], [-14.88, 12.65, 22.0], [2.96, 5.27, 23.53], [-12.87, 14.05, 23.69], [1.0, 6.91, 6.82], [-2.98, 3.79, 6.87], [-0.99, 2.37, 8.54], [-0.99, 5.34, 9.69], [-2.98, 2.37, 10.74], [-2.98, 5.33, 11.88], [-0.99, 3.91, 13.55], [-0.99, 0.79, 13.62], [-2.98, 2.37, 16.92], [-2.98, 5.16, 16.99], [-0.99, 3.75, 18.66], [-0.99, 0.81, 19.77], [-2.98, 3.75, 20.88], [0.98, 6.73, 22.01], [-0.99, 5.27, 23.71], [-0.98, 2.2, 23.73], [-10.23, 8.44, 39.27], [-9.82, 14.79, 38.51], [-4.5, 10.84, 38.5], [-6.52, 12.39, 37.28], [-11.46, 9.41, 36.98], [-2.87, 9.59, 36.6], [-7.8, 6.62, 36.35], [-9.8, 8.16, 35.13], [-9.47, 14.56, 35.06], [-4.11, 10.59, 34.35], [-7.53, 13.12, 31.87], [-2.19, 9.13, 31.18], [-7.85, 6.68, 31.18], [-9.87, 8.25, 29.82], [-8.79, 14.06, 29.62], [-6.18, 5.46, 29.3], [-5.13, 11.3, 29.06], [-7.14, 12.86, 27.67], [-12.8, 10.38, 27.74], [-7.43, 6.39, 27.03], [-1.3, 4.0, 39.27], [-4.86, 4.44, 38.51], [-15.43, 12.32, 38.5], [-1.56, 2.04, 37.28], [-2.52, 4.97, 36.98], [-13.79, 11.07, 36.6], [1.14, 2.18, 36.35], [-0.87, 3.72, 35.13], [-4.5, 4.21, 35.06], [-15.04, 12.07, 34.35], [-2.57, 2.77, 31.87], [-13.12, 10.6, 31.18], [1.07, 2.24, 31.16], [-0.94, 3.82, 29.81], [-3.84, 3.71, 29.62], [-13.14, 12.85, 29.29], [-0.18, 0.92, 29.06], [-2.18, 2.5, 27.68], [-3.85, 5.96, 27.74], [-14.42, 13.77, 27.03], [-8.25, 11.4, 39.27], [-11.81, 11.83, 38.51], [-6.49, 7.88, 38.5], [-8.51, 9.43, 37.28], [-9.47, 12.37, 36.98], [-4.85, 6.63, 36.6], [-5.81, 9.58, 36.35], [-7.82, 11.12, 35.13], [-11.45, 11.6, 35.06], [-6.1, 7.63, 34.35], [-9.52, 10.16, 31.87], [-4.17, 6.17, 31.18], [-5.88, 9.65, 31.17], [-7.89, 11.21, 29.81], [-10.79, 11.09, 29.62], [-4.2, 8.42, 29.29], [-7.12, 8.33, 29.06], [-9.13, 9.9, 27.68], [-10.81, 13.34, 27.73], [-5.48, 9.37, 27.05], [0.69, 6.96, 39.27], [-2.87, 7.39, 38.51], [-13.44, 15.28, 38.5], [0.43, 4.99, 37.28], [-0.53, 7.93, 36.98], [-11.8, 14.02, 36.6], [3.13, 5.14, 36.35], [1.12, 6.68, 35.13], [-2.52, 7.17, 35.06], [-13.05, 15.02, 34.35], [-0.58, 5.73, 31.87], [-11.13, 13.54, 31.17], [3.06, 5.18, 31.17], [1.05, 6.78, 29.83], [-1.84, 6.68, 29.62], [-11.15, 15.78, 29.3], [1.81, 3.88, 29.04], [-0.19, 5.47, 27.69], [-1.88, 8.93, 27.74], [-12.4, 16.73, 27.04]], "largest_force_eV_per_A": 0.039}, "run_times": ["structure search with the learned potential PET-MAD and D3 (176 atoms): 186 s on 16 vCPUs (AMD EPYC).", "r²SCAN+rVV10 relaxation of a slab in our DFT code, 3 runs (80 to 176 atoms): 127 to 1,266 s each on 16 vCPUs (AMD EPYC, Intel Xeon).", "r²SCAN+rVV10 single point of a slab in our DFT code (176 atoms): 280 s on 60 vCPUs (AMD EPYC).", "r²SCAN+rVV10 single point of a slab in our DFT code, 2 runs (80 to 96 atoms): 118 to 263 s each on 16 vCPUs (AMD EPYC)."]}